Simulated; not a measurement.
{"formula": "Mg3Pt4In", "space_group": "I4/mmm", "property": "orbital make-up of the electronic states", "method": {"name": "r²SCAN, with Löwdin's projections of the states", "program": "our DFT code", "known_error": "In our tests on 61 crystals, our DFT code and VASP agreed within 0.05 eV on a centre and 1 point on a share nine times in ten, but another choice of orbitals often changes a share by 10 to 60% of itself, and typically moves a centre by 0.1 eV, or by 0.3 for an early metal's d and 0.7 for a metal's p."}, "notes": ["Our DFT code projects the states on free atoms' orbitals, made orthogonal by Löwdin's method, and our own script averages over energy, so counts and shares are approximate.", "A shell's centre is the mean energy of the middle 80% of its filled states, over all its element's atoms, and its marks are the means around their 10% and 90% points. Its count includes its share of the bonds, so a formally empty shell has one too.", "Energies are from the Fermi level, and states are counted down to −12 eV, or −17 for In 5s and In 5p. A shell may have gaps between its marks, so its centre is a mean and needn't be a level. Weight in a distant band can pull a mark far out, and the centre too.", "Densities of states are of both spins, and are converged to about 5%, except beside narrow peaks and in dips. Those at the Fermi level are averaged over about 0.1 eV, so beside a steep edge they take in its tail.", "These states are calculated without spin–orbit coupling, which would split In 5p and Pt 5d."], "caution": "Some of these results are doubtful; see the notes after them.", "values": {"filled_shells": {"Pt 5d": {"electrons_per_atom": 9.3, "centre_eV": -3.47, "lower_mark_eV": -5.1, "upper_mark_eV": -2.0}, "In 5s": {"electrons_per_atom": 1.3, "centre_eV": -6.77, "lower_mark_eV": -9.3, "upper_mark_eV": -1.5}, "In 5p": {"electrons_per_atom": 2.6, "centre_eV": -4.22, "lower_mark_eV": -7.2, "upper_mark_eV": -0.7}}, "states_at_the_fermi_level_per_eV_per_atom": 0.2, "mean_states_per_eV_per_atom_in_ranges_from_the_fermi_level": {"−1.5 to 0 eV": 0.26, "−0.3 to 0 eV": 0.2, "0 to 0.3 eV": 0.21, "0 to 1.5 eV": 0.3}, "shares_at_the_fermi_level_percent": {"Pt 5d": 30, "In 5p": 22, "In 5s": 4, "the rest": 45}, "states_at_the_fermi_level_per_eV_per_atom_of_its_element": {"Pt 5d": 0.12, "In 5s": 0.058, "In 5p": 0.35}}, "structure": {"cell": {"a": 4.193, "c": 14.54}, "sites": [["Mg", "2a", 0, 0, 0], ["Mg", "4e", 0, 0, 0.2491], ["Pt", "8g", 0, 0.5, 0.1275], ["In", "2b", 0, 0, 0.5]], "relaxed_in": "r²SCAN", "starting_structure": "a calculated one from the Alexandria database"}, "ground_state": {"method": "r²SCAN", "program": "our DFT code", "energy_above_hull_meV_per_atom": 3, "magnetic_order": "none"}, "notes_on_the_results": {"notes": ["Within 1.5 eV of the Fermi level the density of states, per eV and atom and averaged over about 0.1 eV, is highest (0.40) at +0.75 eV. Within 1.5 eV of the Fermi level it is lowest (0.20) at −0.05 eV.", "The rest of the states lies in shells that aren't named, such as most elements' outer s, or in no orbital, as between the atoms. At the Fermi level it is so large that the named shells are a poor description. Most metals' empty p shells aren't projected on, so their neighbours' counts and shares take in part of that weight."]}, "run_times": {"this_property": ["Our DFT code, r²SCAN single point with density of states (8 atoms, 9×9×9 k-mesh, 16×16×16 k-mesh for the density of states): 14 s on 16 vCPUs (AMD EPYC)."]}}